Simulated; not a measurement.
{"property": "capture of carriers at a defect's level", "host": "Hf₀.₅Zr₀.₅O₂ in hafnia's polar orthorhombic form, with Hf and Zr in alternate (001) planes", "formula": "HfZrO4", "space_group": "Pc", "defect": "Y on a site of Hf", "symbol": "Y_Hf", "level": "(+1/0)", "series": ["Capture at the levels of Y_Hf in Hf₀.₅Zr₀.₅O₂ in hafnia's polar orthorhombic form, with Hf and Zr in alternate (001) planes", "Capture at the (+1/0) level of Y_Hf in Hf₀.₅Zr₀.₅O₂ in hafnia's polar orthorhombic form, with Hf and Zr in alternate (001) planes, alone and with a neighbouring defect", "Capture at the (+1/0) level of defects on a site of Hf in Hf₀.₅Zr₀.₅O₂ in hafnia's polar orthorhombic form, with Hf and Zr in alternate (001) planes", "Capture at the (+1/0) level of Y on a cation's site, in several hosts"], "method": "Every value is calculated by DFT, and not measured, in our plane-wave PAW DFT code. Each is under its method's name: the screened hybrid HSE06; DD-r²SCAN, which is r²SCAN with a share of 1/ε∞ = 0.205 of unscreened exact exchange; the middle-range hybrid HISS; or plain r²SCAN, whose gap is too narrow. The cell has 144 sites, on r²SCAN's lattice, with one mean-value k-point and smooth cutoffs centred on 510 eV (HSE06 and HISS) and 540 eV (DD-r²SCAN and r²SCAN). Each charge's start came from a search of many sites, shapes and spins in r²SCAN and HSE06, on an earlier build. HSE06 relaxed those starts. To find two states that a downhill path joins, one charge's structure is then given the other charge and relaxed. Each method relaxed both states at those spins, and followed each along the line through the minima, with closed shells kept unpolarised. Lower electronic states were searched for at both minima's structures, and not at the other points. The points take a looser SCF tolerance than the default, which moved a test's energy by under 0.2 meV. Where the carrier leaves its orbital on the defect, the difference of the two curves is extended as a straight line. Levels have Kumagai and Oba's correction (Phys. Rev. B 89, 195205), and count from that method's own band edges. The ions beyond the cell are added, as a second vibration that a point charge displaces, to the relaxation energies, Huang–Rhys factors, light, barriers and cross-sections. Cross-sections follow Alkauskas, Yan and Van de Walle (Phys. Rev. B 90, 075202), on each method's anharmonic curves. All take HSE06's electron–phonon coupling with the bands within 26 meV of the edge, uncorrected for the cell's charge, and a point charge's Sommerfeld factor at HSE06's harmonic mean mass. That analysis is by our own code. There is no spin–orbit coupling, dispersion term, vibrational entropy or narrowing of the gap by vibrations.", "lab_check": {"result": "This kind missed most of the marks that were set before it was compared with measurements. Only its levels passed. The figures are HSE06's, mostly for Si, Ge and GaN, and no gate oxide or silicon nitride was checked.", "levels": "Passed in HSE06 and DD-r²SCAN, and missed in the other two. 55 of 57 were found, and missed by 0.13 eV on average (10% of the gap), and by up to 0.67. DD-r²SCAN's missed by 0.13, HISS's by 0.18 and r²SCAN's by 0.28. Differences within a host missed by 0.14 eV, which is 90% of their mean size, though those over 0.2 eV had the right sign in 93% of pairs. The only three in oxides (Ga₂O₃ and ZnO) were all about 0.4 eV too shallow (34 to 71% of their depth). HSE06's gaps of GaN and AlN are 8% too narrow, and the other hybrids' 5 to 16% too wide. Oxides' gaps may be further off.", "relaxation_energies": "Missed. 20 were too large by 0.17 eV on average (53% of the measured mean), as an offset and not a factor, and the other hybrids' were larger still. In GaN about 0.07 eV of that comes from how the measured ones are defined. Changes within a host were good to 28%, and those over 0.1 eV had the right sign in 96% of pairs. Ten phonon energies were 37% too low, largely as they leave out the ions beyond the cell.", "light": "Missed. All 16 energies were too low, by 0.45 eV on average (17%; DD-r²SCAN's missed by 12% and HISS's by 11%) and by up to 1.3 in ZnO, though changes over 0.2 eV within a host all had the right sign. Ten widths in GaN were within 11% on average, but their order was unreliable.", "cross_sections": "Missed badly. 30 of 44 got a value. The 16 that release under three times their relaxation energy were off by a median factor of 10, and by up to 10⁵. The other 14 were off by a median factor of about 6,000, and by up to 10¹⁰ or more, nearly all too low, as were all 7 at attractive centres.", "barriers": "Missed. The cross-sections' own had a value for only 11, which missed by 0.02 eV on average, or as much as their size. Of the 16 classical barriers on the curves, 8 were under 0.1 eV, and the rest were 0.12 to 2.3 eV. So a high barrier or a small cross-section here doesn't show that the real capture is slow."}, "known_error": "A random sample, of 69 levels of 25 defects, was repeated in HSE06 in a cell about twice as large, at one k-point. In gaps over 2 eV the levels moved by 0.3% of the gap on average, the relaxation energies by 1.5% of their mean and the barriers by 5% of theirs. In narrower gaps those were 1.3%, 7% and 27%, the last mostly in a few cases. Cross-sections typically moved under twofold, but at worst by over 10⁵ (in Ge). By the later, fuller set of those repeats, about one in nine distances between the minima, and one in seven Huang–Rhys factors, moved by 10% or more. Searching 26 crossings in all coordinates changed their barriers by about 20% of their mean, and lowered 5 by over 0.1 eV. In a small cell, VASP's HSE06 repeated 172 sums of the two relaxation energies to 0.3% of their mean in the wider gaps, and to 0.5% in the narrower. In one more it ended in another electronic state, and was 55% higher. A barrier that rests on an extended curve is rough. Searching 61 defects again, with three times the random moves, found a lower state at 7 of their 183 stable charges (4%).", "definitions": "Q is the mass-weighted distance along the straight line from the higher charge's minimum (x = 0) to the lower's (x = 1). A charge's relaxation energy is its energy at the other's structure above its own minimum. Its phonon energy is from the cell's curvature along Q about that minimum, and its Huang–Rhys factor counts the phonons in its relaxation. A barrier on the curves is the least classical energy at which the two states meet, with the carrier at its band's edge. Tunnelling or a crossing off the line can make a real activation energy far lower, and a repulsive centre's field adds to it. Marcus's is (released − λ)²/4λ, for the mean relaxation energy λ, where the two are within twofold. A capture is inverted if it releases more than the final charge's relaxation energy. Light's energies are vertical ones, between the level and that band's edge. They're given where they lie in the gap and both charges keep the carrier on the defect, and don't show that it glows. A width is at half height, for a Gaussian. It takes one vibration along the line for all those in the cell, and so is narrower than they would give wherever soft and stiff ones both take part. A cross-section is for direct capture by many phonons alone, into one final structure, and is the coefficient over √(3kT/m), with the density-of-states mass. It leaves out capture through excited or hydrogen-like states, other vibrations, Auger capture and light, so a real one can be far larger. The carrier is taken to be in its band, though many oxides trap holes by themselves. A host's atom between the sites, with an empty site beside it, has sometimes just swung aside by about 1 Å, with its bonds whole. A small v is a vacancy.", "notes_with_values_in_HSE06_unless_they_name_another_method": ["In this host HSE06 traps a hole with no defect, about 0.35 eV from its band's edge. So a defect binds one only by as much as its level is deeper than that.", "Some of these results are doubtful; see the notes after them."], "band_gap_eV": {"HSE06": 5.62, "DD-r²SCAN": 6.33, "HISS": 6.49, "r²SCAN": 4.47}, "level_above_valence_band_eV": {"HSE06": 0.54, "DD-r²SCAN": 0.89, "HISS": 0.96, "r²SCAN": -0.05}, "distance_between_the_minima_u½Å": {"HSE06": 3.12, "DD-r²SCAN": 3.28, "HISS": 3.42, "r²SCAN": 2.54}, "longest_move_of_an_atom_Å": {"HSE06": 0.19, "DD-r²SCAN": 0.15, "HISS": 0.17, "r²SCAN": 0.13}, "part_of_each_relaxation_energy_from_ions_beyond_the_cell_eV": 0.29, "states": [{"charge": 1, "net_spin_μB": 2, "structure_in_HSE06": "One Y lies on a 7-fold site of Hf, with 7 O at 2.15 to 2.40 Å.", "relaxation_is_a_rough_one_from_an_extended_curve_in": "HSE06, DD-r²SCAN and r²SCAN", "relaxation_energy_eV": {"HSE06": 1.0, "DD-r²SCAN": 1.12, "HISS": 1.27, "r²SCAN": 0.6}, "phonon_energy_meV": {"HSE06": 27, "DD-r²SCAN": 27, "HISS": 28, "r²SCAN": 22}, "Huang_Rhys_factor": {"HSE06": 30.0, "DD-r²SCAN": 35.0, "HISS": 39.0, "r²SCAN": 17.0}}, {"charge": 0, "net_spin_μB": 1, "structure_in_HSE06": "One Y lies on a 7-fold site of Hf, with 7 O at 2.16 to 2.36 Å.", "relaxation_energy_eV": {"HSE06": 1.34, "DD-r²SCAN": 1.33, "HISS": 1.43, "r²SCAN": 0.78}, "phonon_energy_meV": {"HSE06": 30, "DD-r²SCAN": 29, "HISS": 30, "r²SCAN": 29}, "Huang_Rhys_factor": {"HSE06": 38.0, "DD-r²SCAN": 39.0, "HISS": 42.0, "r²SCAN": 20.0}}], "electron_capture": {"reaction": "Y_Hf(+1) + e⁻ → Y_Hf(0)", "centre": "attractive", "energy_released_eV": {"HSE06": 5.08, "DD-r²SCAN": 5.44, "HISS": 5.54, "r²SCAN": 4.52}, "barrier_rests_on_an_extended_curve_in": "HSE06, DD-r²SCAN, HISS and r²SCAN", "barrier_on_the_curves_eV": {"DD-r²SCAN": "over 2.5", "HISS": "over 2.5", "r²SCAN": "over 2.5"}, "Marcus's_barrier_eV": {"HSE06": "over 2.5", "DD-r²SCAN": "over 2.5", "HISS": "over 2.5", "r²SCAN": "over 2.5"}, "emitted_light_eV": {"HSE06": 3.74, "DD-r²SCAN": 4.11, "HISS": 4.11, "r²SCAN": 3.74}, "its_width_at_0_K_eV": {"HSE06": 0.57, "DD-r²SCAN": 0.55, "HISS": 0.56, "r²SCAN": 0.42}, "doubts_on_the_cross_section": "In HSE06 the capture releases over three times its relaxation energy, where one vibration gives far too little, and other routes usually take over. An attractive centre often captures much faster through its hydrogen-like states.", "direct_multiphonon_cross_section_at_300_K_cm²": {"HSE06": "under 1e-24", "DD-r²SCAN": "under 1e-24", "HISS": "under 1e-24", "r²SCAN": "under 1e-24"}, "in_HSE06": {"coupling_eV_per_u½Å": 0.0058, "coupling_taken_at": "Y_Hf(+1)", "Sommerfeld_factor_at_300_K": 9.2}}, "hole_capture": {"reaction": "Y_Hf(0) + h⁺ → Y_Hf(+1)", "centre": "neutral", "energy_released_eV": {"HSE06": 0.54, "DD-r²SCAN": 0.89, "HISS": 0.96, "r²SCAN": -0.05}, "barrier_rests_on_an_extended_curve_in": "HSE06, DD-r²SCAN, HISS and r²SCAN", "barrier_on_the_curves_eV": {"HSE06": 0.07, "DD-r²SCAN": 0.01, "HISS": 0.03}, "Marcus's_barrier_eV": {"HSE06": 0.09, "DD-r²SCAN": 0.02, "HISS": 0.03, "r²SCAN": 0.2}, "absorbed_light_that_frees_the_carrier_eV": {"HSE06": 1.88, "DD-r²SCAN": 2.22, "HISS": 2.39, "r²SCAN": 0.73}, "doubts_on_the_cross_section": "A value over 1.7e-14 cm² passes what s-wave scattering allows at 300 K, so it only shows that the capture is very fast.", "direct_multiphonon_cross_section_at_300_K_cm²": {"HSE06": 5.9e-15, "DD-r²SCAN": 4e-14, "HISS": 2.4e-14, "r²SCAN": 2.1e-17}, "its_range_among_the_hybrids_in_decades": 0.8, "in_HSE06": {"coupling_eV_per_u½Å": 0.044, "coupling_taken_at": "Y_Hf(+1)", "Sommerfeld_factor_at_300_K": 1.0, "coefficient_at_300_K_cm³_per_s": 4.4e-08, "cross_section_cm²": {"150 K": 4.5e-15, "450 K": 7e-15}, "its_activation_energy_near_300_K_eV": 0.01}}, "agreement_between_methods": {"the_level_lies": {"in the gap's lower half": "HSE06, DD-r²SCAN and HISS", "outside the gap": "r²SCAN"}, "the_lower_barrier_on_the_curves_is": {"the hole's": "HSE06, DD-r²SCAN, HISS and r²SCAN"}, "the_electron's_capture_is": {"inverted": "HSE06, DD-r²SCAN, HISS and r²SCAN"}, "the_hole's_capture_is": {"not inverted": "HSE06, DD-r²SCAN, HISS and r²SCAN"}, "range_of_λ_among_the_hybrids_as_percent_of_its_mean": 14}, "atoms_in_HSE06": {"orbital_that_takes_the_carrier": "By Löwdin's projections at x = 0.5 and one k-point, which can make like atoms differ, it has 50% on O8 (mostly p), 25% on O7 (mostly p) and 5% on O12 (mostly p), and 12% on the half of the atoms that is furthest from the defect.", "bonds_and_near_distances_that_change_most_Å_from_+1_to_0": ["O7–O8 2.37 → 2.68", "Zr1–O8 2.312 → 2.154", "O7–Y1 2.402 → 2.256", "O8–Hf2 2.142 → 2.038", "Hf2–O11 2.144 → 2.236", "O9–Hf1 2.172 → 2.247", "Zr1–O10 2.201 → 2.273"], "columns": "atom | place at x = 0, in Å from the defect's middle | move to x = 1, in Å | moments at x = 0 and 1, in μB | Bader charges likewise", "nearest_atoms": ["Y1 | 0.00 0.00 0.00 | -0.02 0.01 -0.01 | 0.02 0.01 | 2.28 2.27", "O1 | -0.87 1.81 -0.77 | -0.06 -0.01 -0.02 | 0.01 0.00 | -1.38 -1.38", "O2 | -1.40 -1.05 1.34 | -0.01 -0.01 0.01 | 0.01 0.01 | -1.39 -1.39", "O3 | 1.16 -1.41 -1.30 | -0.03 -0.03 0.01 | 0.00 0.00 | -1.40 -1.40", "O4 | 1.29 -1.39 1.34 | 0.00 0.01 0.00 | 0.00 0.00 | -1.39 -1.39", "O5 | -1.63 -1.06 -1.28 | -0.01 -0.01 0.00 | 0.00 0.00 | -1.39 -1.39", "O6 | 0.76 1.16 1.90 | -0.04 -0.02 0.02 | 0.52 0.59 | -1.05 -0.99", "O7 | 1.98 1.10 -0.81 | -0.19 -0.01 -0.01 | 0.29 0.00 | -1.20 -1.37", "Hf1 | 2.58 2.83 0.02 | 0.04 -0.12 -0.05 | -0.01 0.00 | 2.77 2.77", "O8 | 4.28 1.63 -0.68 | 0.12 0.08 0.00 | 0.60 0.01 | -0.99 -1.38", "Hf2 | 5.30 -0.10 0.04 | -0.03 0.11 -0.03 | 0.00 0.00 | 2.78 2.78", "O9 | 3.90 4.01 1.28 | -0.01 0.01 0.01 | 0.00 0.00 | -1.39 -1.39", "Zr1 | 4.96 2.73 -2.60 | 0.00 -0.04 0.08 | 0.00 0.00 | 2.74 2.74", "O10 | 6.54 3.68 -3.80 | 0.01 0.00 0.01 | 0.00 0.00 | -1.38 -1.39", "O11 | 6.53 -1.35 1.28 | 0.00 0.01 0.00 | 0.00 0.00 | -1.38 -1.39", "O12 | 6.93 1.03 -0.71 | 0.08 -0.01 0.00 | 0.04 0.00 | -1.37 -1.38"]}, "curves_in_HSE06": {"columns": "x | Q in u½Å | the cell's energy in eV above its own minimum, of Y_Hf(+1) | of Y_Hf(0). Brackets mark a point that the curve leaves out, as one charge's electrons are changing their state there or before it, and a dash one that wasn't obtained.", "points": ["-1.63 | -5.07 | 2.621 | –", "-1.22 | -3.81 | 1.416 | –", "-0.82 | -2.56 | 0.614 | –", "-0.42 | -1.30 | 0.153 | (1.438)", "0.00 | 0.00 | 0.000 | 1.054", "0.25 | 0.78 | 0.051 | 0.594", "0.50 | 1.56 | 0.195 | 0.264", "0.75 | 2.34 | 0.410 | 0.066", "1.00 | 3.12 | (0.622) | 0.000", "1.36 | 4.25 | (0.754) | 0.142", "1.75 | 5.45 | – | 0.604", "2.13 | 6.65 | – | 1.407", "2.53 | 7.89 | – | 2.610"]}, "host_crystal": {"primitive_cell_Å": ["0.0000 5.0511 0.0000", "-0.0077 0.0000 5.0781", "5.2654 0.0000 -0.0080"], "supercell_matrix": [[-2, 1, -1], [1, -2, -1], [-1, -2, 1]], "nearest_image_Å": 12.5, "means_over_directions_in_r²SCAN": {"optical_permittivity": 4.88, "static_permittivity": 23.6, "mean_longitudinal_optical_phonon_meV": 83}, "masses_of_one_band_and_valley_in_HSE06": {"electron": {"density_of_states": 1.8, "harmonic_mean": 1.8}, "hole": {"density_of_states": 2.5, "harmonic_mean": 1.7}}}, "notes_on_the_results": {"notes_with_values_in_HSE06_unless_they_name_another_method": ["The search for starts, in HSE06 or r²SCAN, met a state well under its own lowest Y_Hf(+1), at this charge or another, in which the host had rearranged further or another defect had formed. That state wasn't taken as a start.", "This Y_Hf(0) lies 0.05 eV above the lowest that was found at that charge. The level between the two charges' lowest states is at 0.48 eV from the valence band's edge.", "The search for starts, in HSE06 or r²SCAN, met a state well under its own lowest Y_Hf(0), at this charge or another, in which the host had rearranged further or another defect had formed. That state wasn't taken as a start.", "In HISS the carrier changes its orbital on the defect between the minima. The curves keep to one orbital, so barriers beyond that change are less sure.", "In r²SCAN the level lies outside the gap, so one of the two charges would give up its carrier to a band.", "With no defect, this host traps two holes in HSE06 as an O–O bond, and this level is little deeper than that, if at all. "]}, "run_times": ["HSE06 relaxation and search for lower electronic states in our DFT code, 3 runs (144 atoms): 28 to 40 s each on one H200.", "HSE06 in our DFT code: both charges' relaxations, the points of both curves, and the searches for lower electronic states (144 atoms): 248 s on one H200.", "HSE06 relaxation of the perfect supercell, and band edges in the primitive cell, in our DFT code (144 atoms): 24 s on one H200.", "HSE06 electron–phonon couplings with the band edges in our DFT code (144 atoms): 93 s on one H200.", "DD-r²SCAN in our DFT code: both charges' relaxations, the points of both curves, and the searches for lower electronic states (144 atoms): 320 s on one H200.", "DD-r²SCAN relaxation of the perfect supercell, and band edges in the primitive cell, in our DFT code (144 atoms): 24 s on one H200.", "HISS in our DFT code: both charges' relaxations, the points of both curves, and the searches for lower electronic states (144 atoms): 390 s on one H200.", "HISS relaxation of the perfect supercell, and band edges in the primitive cell, in our DFT code (144 atoms): 34 s on one H200.", "r²SCAN in our DFT code: both charges' relaxations, the points of both curves, and the searches for lower electronic states (144 atoms): 761 s on 32 vCPUs (AMD EPYC).", "r²SCAN relaxation of the perfect supercell, and band edges in the primitive cell, in our DFT code (144 atoms): 17 s on 32 vCPUs (AMD EPYC)."]}